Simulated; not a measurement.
{"formula": "Y3CuAu2Cd2In", "space_group": "Amm2", "property": "Mössbauer parameters", "of": {"nucleus": "197Au"}, "method": {"name": "r²SCAN", "program": "dft", "known_error": "Those of linear gold(I) were 11 to 38% too small, and those of square-planar gold(III) up to 1.9 mm/s off, most of all where the measured one is near zero."}, "notes": ["Spin–orbit coupling is left out, which can move the gradients at and beside Au and In. In our tests it moved some heavy elements' by next to nothing, and Bi's in Bi₂Se₃ by over half.", "The line was fitted to shifts from −1.47 to +2.45 mm/s, so one outside that range may be further off."], "structure": {"cell": {"a": 3.858, "b": 13.318, "c": 7.683}, "sites": [["Y", "2a", 0, 0, 0], ["Y", "4d", 0, 0.206, 0.3909], ["Cu", "2a", 0, 0, 0.5934], ["Au", "4e", 0.5, 0.1662, 0.0951], ["Cd", "4e", 0.5, 0.1228, 0.7174], ["In", "2b", 0.5, 0, 0.351]], "relaxed_in": "r²SCAN", "starting_structure": "a calculated one from the Open Quantum Materials Database"}, "values": {"sites": {"Au": {"isomer_shift_mm_per_s": null, "quadrupole_splitting_mm_per_s": 2.22, "Vzz_1e21_V_per_m2": 20.9, "asymmetry": 0.15, "Vzz_axis": "along a"}}}, "ground_state": {"method": "r²SCAN", "program": "dft", "energy_above_hull_meV_per_atom": 0, "magnetic_order": "none"}, "notes_on_the_results": {"notes": ["The parameters are for atoms at rest. Velocities are for the γ ray of 77.3 keV. The splitting has the sign of eQVzz, for the ground level's tabulated quadrupole moment Q of +547 mb (Stone, IAEA, INDC(NDS)-0833, 2021).", "At Au the isomer shift comes out as +6.09 mm/s.", "By Löwdin's projections in the DFT code, Au's d orbitals hold 9.58 electrons, and dxy + dx²−y² − (dxz + dyz)/2 − dz² is 0.00, with z along the axis of Vzz. These counts move charge from anions to cations, so they compare only between sites with like neighbours, and to about 0.03 electron. A positive imbalance makes Vzz more positive, but uneven p orbitals, which aren't counted, often outweigh it.", "The isomer shift is against a source in Pt, from the density at the nucleus by a straight line that is fitted to the measured shifts of 12 sites. It misses those by nearly a fifth of their range, so the shift isn't given as a value."]}, "run_times": {"this_property": ["r²SCAN single point with electric field gradients (9 atoms, 2,048 k-points): 4.3 min on 4 vCPUs (Intel Xeon).", "r²SCAN single point with electric field gradients on a coarser k-mesh as a check (9 atoms, 1,040 k-points): 80 s on 4 vCPUs (Intel Xeon).", "r²SCAN single point (9 atoms, 480 k-points): 81 s on 16 vCPUs (Intel Xeon).", "Together these used 44 vCPU-minutes."]}}